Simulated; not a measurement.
{"formula": "CaPd2In5", "space_group": "Immm", "property": "relaxed structure and formation energy", "method": {"name": "r²SCAN", "program": "dft", "known_error": "On alloys and other crystals with few anions or none in our tests, it missed measured formation enthalpies by 0.05 eV per atom and volumes by 1.5% on average. Its competing phases and elements may have used any of our builds. Put on one zero, their energies agreed within 0.13 meV per atom in nine of ten, but about one magnetic run in fifty ended in another state."}, "notes": ["A learned potential took the relaxation's first steps, and DFT finished it. No distortion of lower symmetry was looked for, except any that an order of spins or orbitals brings, so the crystal may be unstable against one.", "The hull is built from a list of measured and predicted phases of these elements, in the same method. Most of those were relaxed by a learned potential and then loosely by DFT, which in a few left the potential's cell as it was.", "In our tests the cohesive energies of 22 transition metals missed by 0.4 eV per atom on average, and a compound carries its elements' errors in proportion.", "The states at the Fermi level are averaged over about 0.1 eV.", "A label such as In1 counts that element's sites, in the structure's order.", "The formation energy is relative to fcc Ca, fcc Pd (ferromagnetic in r²SCAN, unlike the real metal; the moments lower that metal by about 10 meV per Pd atom) and tetragonal In.", "Our list of phases has no other structure of this formula, so none was compared."], "structure": {"cell": {"a": 4.247, "b": 8.114, "c": 10.645}, "sites": [["Ca", "2a", 0, 0, 0], ["Pd", "4j", 0.5, 0, 0.2511], ["In", "2d", 0.5, 0, 0.5], ["In", "8l", 0, 0.1966, 0.3495]], "relaxed_in": "r²SCAN", "before_relaxation": {"source": "a guess, made by putting other elements into a known structure and scaling its cell", "space_group": "Immm", "cell": {"a": 4.272, "b": 8.029, "c": 10.767}, "sites": [["Ca", "2a", 0, 0, 0], ["Pd", "4j", 0.5, 0, 0.2552], ["In", "2d", 0.5, 0, 0.5], ["In", "8l", 0, 0.1962, 0.3491]]}}, "values": {"formation_energy_eV_per_atom": -0.504, "energy_above_hull_meV_per_atom": 66, "cohesive_energy_eV_per_atom": 3.29, "band_gap_eV": 0.0, "states_at_fermi_level_per_eV_per_atom": 0.31, "unenhanced_sommerfeld_coefficient_mJ_per_K2_per_mol_of_atoms": 0.72, "density_g_per_cm3": 7.49, "volume_Å3_per_atom": 22.93, "magnetic_order": "none", "dimensions_of_bonding": 3, "is_polar": false, "nearest_neighbours_Å": {"Pd–In": 2.65, "Ca–Pd": 3.41}, "neighbours": {"Ca": "4 Pd at 3.41 Å and 14 In (8 at 3.62, 4 at 4.05 and 2 at 4.06 Å)", "Pd": "7 In (1 at 2.65, 2 at 2.68 and 4 at 2.86 Å) and 2 Ca at 3.41 Å", "In1": "2 Pd at 2.65 Å (180° apart), 8 In at 3.10 Å and 2 Ca at 4.06 Å", "In2": "3 Pd (1 at 2.68 and 2 at 2.86 Å), 6 In at 3.10 to 3.20 Å and 2 Ca at 3.62 Å"}, "lowest_mixture_of_other_formulas": [{"formula": "Pd2In3", "space_group": "P-3m1", "share_of_atoms": 0.625, "formation_energy_eV_per_atom": -0.556, "structure_is_from": "the Materials Project"}, {"formula": "CaIn2", "space_group": "P6_3/mmc", "share_of_atoms": 0.375, "formation_energy_eV_per_atom": -0.594, "structure_is_from": "the Materials Project"}], "energy_above_that_mixture_meV_per_atom": 66}, "notes_on_the_results": {"notes": ["No moments survive from a start with parallel spins."]}, "run_times": {"relaxation_and_ground_state": ["The learned potential PET-MAD, first guess at the structure, which DFT may not use (8 atoms): 16 s on 4 vCPUs (Intel Xeon).", "r²SCAN single point, 4 runs (8 atoms): from 11 s (192 k-points, light settings) to 23 s (540 k-points) on 4 vCPUs, summing to 64 s.", "r²SCAN relaxation, 2 runs (8 atoms, 5 steps): 9 s (288 k-points) and 10 s (540 k-points) on 16 vCPUs (AMD EPYC).", "r²SCAN single point with band energies (8 atoms, 288 k-points, bands at 192 k-points): 13 s on 16 vCPUs (AMD EPYC).", "Together these used 14 vCPU-minutes."]}}